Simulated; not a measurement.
{"formula": "AgCu2TaSe4", "space_group": "P-42m", "property": "electric field gradients and quadrupole couplings", "method": {"name": "r²SCAN+rVV10", "program": "dft", "known_error": "In our tests on 74 crystals, 83 quadrupole couplings of various elements lay typically 10% from the measured ones, and within 25% four times in five, though small ones can be far off."}, "notes": ["The gradients are for atoms at rest. Vzz is the tensor's principal value of largest size. A coupling is the size of eQVzz/h, for the isotope's tabulated quadrupole moment Q (Stone, IAEA, INDC(NDS)-0833, 2021).", "Spin–orbit coupling is left out, which can move the gradients at and beside Ta. In our tests it moved some heavy elements' by next to nothing, and Bi's in Bi₂Se₃ by over half.", "The remaining notes are on the crystal's structure and ground state.", "r²SCAN+rVV10 puts Cu's and Ag's filled d levels too high, so such a compound's gap is typically 0.6 to 1.1 eV too narrow, and can close."], "values": {"sites": {"Ag": {"Vzz_1e21_V_per_m2": -5.05, "asymmetry": 0.0}, "Cu": {"Vzz_1e21_V_per_m2": -1.43, "asymmetry": 0.26, "Vzz_axis": "at right angles to c", "isotope": "63Cu", "quadrupole_coupling_size_MHz": 7.62, "highest_NQR_line_MHz": 3.85}, "Ta": {"Vzz_1e21_V_per_m2": 10.1, "asymmetry": 0.0, "isotope": "181Ta", "quadrupole_coupling_size_MHz": 778, "highest_NQR_line_MHz": 167}, "Se": {"Vzz_1e21_V_per_m2": -6.52, "asymmetry": 0.07}}}, "structure": {"cell": {"a": 5.651, "c": 6.056}, "sites": [["Ag", "1a", 0, 0, 0], ["Cu", "2f", 0.5, 0, 0.5], ["Ta", "1c", 0, 0, 0.5], ["Se", "4n", 0.2555, 0.2555, 0.2748]], "relaxed_in": "r²SCAN+rVV10", "starting_structure": "a calculated one, made by putting other elements into a structure from the Materials Project or the Crystallography Open Database and relaxing it with the learned potential PET-OMat"}, "ground_state": {"method": "r²SCAN+rVV10", "program": "dft", "energy_above_hull_meV_per_atom": 0, "magnetic_order": "none"}, "notes_on_the_results": {"notes": ["By Löwdin's projections, Cu's d orbitals hold 9.75 electrons, and dxy + dx²−y² − (dxz + dyz)/2 − dz² is +0.03, with z along the axis of Vzz. These counts move charge from anions to cations, so they compare only between sites with like neighbours, and to about 0.03 electron. A positive imbalance makes Vzz more positive, but uneven p orbitals, which aren't counted, often outweigh it."]}, "run_times": {"this_property": ["r²SCAN+rVV10 single point with electric field gradients (8 atoms, 192 k-points): 17 s on 4 vCPUs (AMD EPYC).", "r²SCAN+rVV10 single point (8 atoms, 192 k-points): 25 s on 4 vCPUs (AMD EPYC).", "Together these used 2.8 vCPU-minutes."]}}